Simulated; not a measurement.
{"formula": "C15H10BrClO", "space_group": "P-1", "property": "orbital make-up of the electronic states", "method": {"name": "r²SCAN+rVV10, with Löwdin's projections of the states", "program": "our DFT code", "known_error": "In our tests on 61 crystals, our DFT code and VASP agreed within 0.05 eV on a centre and 1 point on a share nine times in ten, but another choice of orbitals often changes a share by 10 to 60% of itself, and typically moves a centre by 0.1 eV, or by 0.3 for an early metal's d and 0.7 for a metal's p."}, "notes": ["Our DFT code projects the states on free atoms' orbitals, made orthogonal by Löwdin's method, and our own script averages over energy, so counts and shares are approximate.", "A shell's centre is the mean energy of the middle 80% of its filled states, over all its element's atoms, and its marks are the means around their 10% and 90% points. Its count includes its share of the bonds, so a formally empty shell has one too.", "What a shell has below the lowest energy that is counted, as in the 2s bands of N, O and F, is left out, so its count can be short.", "Energies are from the valence-band top, and states are counted down to −12 eV. A shell may have gaps between its marks, so its centre is a mean and needn't be a level. Weight in a distant band can pull a mark far out, and the centre too.", "The shares of the highest filled and the lowest empty state are means over any states that are degenerate with them. Those within 0.3 eV can differ, since a flatter band nearby can outweigh that state.", "The rest of the states lies in shells that aren't named, such as most elements' outer s, or in no orbital, as between the atoms.", "These states are calculated without spin–orbit coupling, which would split Br 4p.", "The remaining notes are on the crystal's structure and ground state.", "In a crystal of molecules, the gap in r²SCAN+rVV10 was typically 35 to 45% narrower than by G₀W₀ in our tests."], "structure": {"cell": {"a": 5.872, "b": 7.126, "c": 14.536, "alpha": 87.69, "beta": 83.48, "gamma": 87.53}, "sites": [["C", "2i", 0.0017, 0.0576, 0.1594], ["C", "2i", 0.1027, 0.0852, 0.3418], ["C", "2i", 0.1046, 0.9825, 0.6771], ["C", "2i", 0.155, 0.9998, 0.7677], ["C", "2i", 0.2025, 0.509, 0.7551], ["C", "2i", 0.2121, 0.1286, 0.176], ["C", "2i", 0.2526, 0.4435, 0.8421], ["C", "2i", 0.2603, 0.1379, 0.268], ["C", "2i", 0.3437, 0.2342, 0.0138], ["C", "2i", 0.363, 0.6484, 0.2235], ["C", "2i", 0.365, 0.494, 0.6783], ["C", "2i", 0.3805, 0.1923, 0.1022], ["C", "2i", 0.4193, 0.5847, 0.3095], ["C", "2i", 0.4674, 0.7065, 0.0545], ["C", "2i", 0.4704, 0.3645, 0.8532], ["H", "2i", 0.0388, 0.9544, 0.911], ["H", "2i", 0.0349, 0.5721, 0.7465], ["H", "2i", 0.1401, 0.0951, 0.4126], ["H", "2i", 0.1224, 0.4562, 0.9008], ["H", "2i", 0.174, 0.2272, 0.9918], ["H", "2i", 0.1949, 0.7098, 0.2142], ["H", "2i", 0.3154, 0.0583, 0.7799], ["H", "2i", 0.3251, 0.5423, 0.6102], ["H", "2i", 0.4227, 0.1912, 0.2817], ["H", "2i", 0.448, 0.7877, 0.8793], ["O", "2i", 0.2656, 0.7166, 0.0387], ["Br", "2i", 0.1972, 0.602, 0.4151], ["Cl", "2i", 0.3061, 0.0473, 0.5864]], "relaxed_in": "r²SCAN+rVV10", "starting_structure": "a measured one from the Crystallography Open Database"}, "values": {"filled_shells": {"C 2p": {"electrons_per_atom": 2.8, "centre_eV": -4.76, "lower_mark_eV": -9.4, "upper_mark_eV": -1.0}, "H 1s": {"electrons_per_atom": 0.7, "centre_eV": -5.75, "lower_mark_eV": -9.7, "upper_mark_eV": -3.2}, "O 2p": {"electrons_per_atom": 4.6, "centre_eV": -2.96, "lower_mark_eV": -6.3, "upper_mark_eV": -0.3}, "Br 4p": {"electrons_per_atom": 5.0, "centre_eV": -2.3, "lower_mark_eV": -5.5, "upper_mark_eV": -0.7}, "Cl 3p": {"electrons_per_atom": 5.1, "centre_eV": -3.19, "lower_mark_eV": -6.6, "upper_mark_eV": -1.5}}, "shares_within_0.3_eV_of_the_valence_band_top_percent": {"C 2p": 71, "O 2p": 17, "Cl 3p": 9, "Br 4p": 3, "the rest": 1}, "shares_within_0.3_eV_of_the_conduction_band_bottom_percent": {"C 2p": 79, "O 2p": 15, "Cl 3p": 1, "the rest": 4}, "shares_of_the_highest_filled_state_percent": {"C 2p": 82, "Cl 3p": 9, "O 2p": 7, "Br 4p": 1, "the rest": 1}, "shares_of_the_lowest_empty_state_percent": {"C 2p": 78, "O 2p": 17, "Cl 3p": 1, "the rest": 4}}, "ground_state": {"method": "r²SCAN+rVV10", "program": "our DFT code", "energy_above_hull_meV_per_atom": 217, "magnetic_order": "none"}, "run_times": {"this_property": ["Our DFT code, r²SCAN+rVV10 single point with density of states (56 atoms, 60 k-points, 320-point k-mesh for the density of states): 2.1 min on 16 vCPUs (AMD EPYC)."]}}